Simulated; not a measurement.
{"formula": "HfZrNb14", "space_group": "Cmmm", "property": "electric field gradients and quadrupole couplings", "method": {"name": "r²SCAN", "program": "dft", "known_error": "In our tests on 74 crystals, 83 quadrupole couplings of various elements lay typically 10% from the measured ones, and within 25% four times in five, though small ones can be far off."}, "notes": ["The gradients are for atoms at rest. Vzz is the tensor's principal value of largest size. A coupling is the size of eQVzz/h, for the isotope's tabulated quadrupole moment Q (Stone, IAEA, INDC(NDS)-0833, 2021). A site's number counts its element's sites in the structure's order.", "Spin–orbit coupling is left out, which can move the gradients at and beside Hf. In our tests it moved some heavy elements' by next to nothing, and Bi's in Bi₂Se₃ by over half."], "caution": "Some of these results are doubtful; see the notes after them.", "structure": {"cell": {"a": 6.664, "b": 9.621, "c": 9.252}, "sites": [["Hf", "2a", 0, 0, 0], ["Zr", "2b", 0.5, 0, 0], ["Nb", "2c", 0.5, 0, 0.5], ["Nb", "2d", 0, 0, 0.5], ["Nb", "4e", 0.25, 0.25, 0], ["Nb", "4f", 0.25, 0.25, 0.5], ["Nb", "8n", 0, 0.2488, 0.2489], ["Nb", "8o", 0.2502, 0, 0.2652]], "relaxed_in": "r²SCAN", "starting_structure": "a calculated one from the Alexandria database"}, "values": {"sites": {"Hf": {"Vzz_1e21_V_per_m2": 4.34, "asymmetry": 0.15, "isotope": "177Hf", "quadrupole_coupling_size_MHz": 354, "highest_NQR_line_MHz": 75.7}, "Zr": {"Vzz_1e21_V_per_m2": 1.26, "asymmetry": 0.07, "isotope": "91Zr", "quadrupole_coupling_size_MHz": 5.35, "highest_NQR_line_MHz": 1.6}, "Nb1": {"Vzz_1e21_V_per_m2": 5.27, "asymmetry": 0.67, "Vzz_axis": "along c", "isotope": "93Nb", "quadrupole_coupling_size_MHz": 40.8, "highest_NQR_line_MHz": 6.54}, "Nb2": {"Vzz_1e21_V_per_m2": 4.72, "asymmetry": 0.84, "Vzz_axis": "along c", "isotope": "93Nb", "quadrupole_coupling_size_MHz": 36.5, "highest_NQR_line_MHz": 5.72}, "Nb3": {"Vzz_1e21_V_per_m2": 3.72, "asymmetry": 0.42, "Vzz_axis": "at 84° to its shortest bond (to Nb)", "isotope": "93Nb", "quadrupole_coupling_size_MHz": 28.8, "highest_NQR_line_MHz": 4.73}, "Nb4": {"Vzz_1e21_V_per_m2": -1.91, "asymmetry": 0.76, "Vzz_axis": "at 86° to its shortest bond (to Nb)", "isotope": "93Nb", "quadrupole_coupling_size_MHz": 14.8, "highest_NQR_line_MHz": 2.34}, "Nb5": {"Vzz_1e21_V_per_m2": 1.68, "asymmetry": 0.18, "Vzz_axis": "along c", "isotope": "93Nb", "quadrupole_coupling_size_MHz": 13.0, "highest_NQR_line_MHz": 2.16}, "Nb6": {"Vzz_1e21_V_per_m2": 4.13, "asymmetry": 0.87, "Vzz_axis": "at 33° to its shortest bond (to Nb)", "isotope": "93Nb", "quadrupole_coupling_size_MHz": 32.0, "highest_NQR_line_MHz": 4.99}}}, "ground_state": {"method": "r²SCAN", "program": "dft", "energy_above_hull_meV_per_atom": 41, "magnetic_order": "none"}, "notes_on_the_results": {"notes": ["At Nb3, a coarser mesh of k-points changes the gradient by 8%.", "At Nb4, a coarser mesh of k-points changes the gradient by 12%.", "At Nb5, a coarser mesh of k-points changes the gradient by 12%.", "By Löwdin's projections, Nb1's d orbitals hold 4.41 electrons, and dxy + dx²−y² − (dxz + dyz)/2 − dz² is −0.12, with z along the axis of Vzz; Nb2's d orbitals hold 4.40 electrons, and dxy + dx²−y² − (dxz + dyz)/2 − dz² is −0.11, with z along the axis of Vzz; Nb6's d orbitals hold 4.36 electrons, and dxy + dx²−y² − (dxz + dyz)/2 − dz² is −0.04, with z along the axis of Vzz. These counts move charge from anions to cations, so they compare only between sites with like neighbours, and to about 0.03 electron. A positive imbalance makes Vzz more positive, but uneven p orbitals, which aren't counted, often outweigh it.", "At Hf and Zr, a coarser mesh of k-points may change the gradient by up to a quarter, or by 0.04 × 10²¹ V/m² where it is small.", "Where the asymmetry is near 1, Vzz's sign and axis say little."]}, "run_times": {"this_property": ["r²SCAN single point with electric field gradients, 2 runs (16 atoms): 14 s (288 k-points) and 16 s (847 k-points) on 16 vCPUs (AMD EPYC).", "r²SCAN single point (16 atoms, 768 k-points): 30 s on 16 vCPUs (AMD EPYC).", "Together these used 16 vCPU-minutes."]}}